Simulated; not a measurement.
{"case": "Sn in place of Ge at the interface of GaAs on Ge(110)", "method": "The results below are calculated by density functional theory, and not measured. Each follows the name of its functional. The learned potential PET-MAD relaxed 122 starting structures. From its lowest, r²SCAN in our DFT code (PAW, 500 eV, Gaussian smearing of 0.1 eV) relaxed 6 to 0.02 eV/Å on a shifted 3×2 k-mesh, and gave the listed sites' values on 6×4. The cell keeps the clean superlattice's size. HSE06, also in our DFT code, ran on the whole cell at r²SCAN's structures. Its value is its difference from r²SCAN on 3×2, added to r²SCAN's. Taking that on 2×2 instead moves the energies and shifts that are given by up to 0.01 eV. Band edges are the bulk crystal's in the same functional, placed in the cell by the potential at its atoms. For the lower density, only each region's lowest site, and any undistorted rival of a distorted one, were relaxed again by r²SCAN in a wider cell, with spin where they had it and values on 3×3. The meshes leave a change of under about 0.03 eV between the densities unresolved. A site has spin only where a moment is given. Nothing has spin–orbit coupling.", "check_against_measurements": "Eight partition energies, of B, P and As between Si or Ge and SiGe and of Be and Zn at junctions on GaAs and InP, were compared with values worked out from measured concentrations, after scaling to the measured alloy where that differed. r²SCAN had the preferred side right in all eight and missed them by 0.05 eV (root mean square), and HSE06 by 0.07 eV, against 0.12 eV for guessing no preference. Arsenic was tested only against Ge, and the values on Si are means over two ordered alloys, of which that with 25% Ge gave P no preference. No measurement tested the segregation energies to the interface itself, the shifts, the offsets, any interstitial, any other dopant or host, or any other sort of junction.", "numerical_checks": "In 13 cases at such junctions, r²SCAN single points in VASP came within 0.02 eV of our DFT code's for one segregation energy each and any shift, and a finer k-mesh moved those by up to 0.02 eV. A longer search found no lower site for that energy. In eight more, with Li, Na, Cu, Br, Tl, Pb, Sc and Cd, r²SCAN in VASP came within 0.03 eV.", "limits": "This is one ordered interface at 0 K, with one dopant atom in each cell. It has no steps, dislocations, vacancies, clusters or second phases, which can dominate a real sample, and nothing tests whether so much of the dopant would dissolve.", "interface": "Calculated figures here are r²SCAN's, unless another method is named. The cell is a coherent (110) superlattice of 28 Å of Ge and 28 Å of GaAs, in the diamond and zinc-blende structures, at r²SCAN's lattice constant of Ge (a = 5.676 Å). The GaAs is stretched by 0.2% in the plane. Each interface has as many Ge–Ga as Ge–As bonds, and so is neutral. The atoms and the period were relaxed in r²SCAN from the ideal lattice's sites. No intermixed or stepped interface was tried, and there are no dislocations.", "definitions": "The segregation energy is that of the cell with Sn on the lowest site found at the interface, less that with it on the lowest found in one side's interior, both in place of Ge. It is negative where the dopant prefers the interface, which reaches from about 4.0 Å under the boundary to 4.0 Å over it. The boundary is the height at which Ge, below, meets GaAs. The energies in sites count from that lowest site at the interface. Every cell is neutral and has one dopant, so in an interior too the dopants form a sheet. Its carriers can pass to the other side, 1 to 2 nm away, so that reference isn't a bulk crystal's at a set Fermi level. The shift is the rise that the dopant gives to the bands of GaAs against those of Ge, from the electrostatic potential at each side's deep atoms, followed along its slope to the boundary. Only one of the cell's two interfaces is doped. An offset is the edge of GaAs less that of Ge. Sn was also tried as an interstitial, with DFT only where the potential put that near the lowest. Sites that replace different atoms are compared at the chemical potentials that the crystals Ge and GaAs set. It wasn't tried in place of As or Ga, where it may lie lower.", "dopant_density_in_1e14_per_cm2": 1.46, "segregation_energy_eV": {"from the interior of Ge": {"r2SCAN": -0.1, "HSE06": -0.09}}, "band_offset_shift_eV": {"r2SCAN": 0.01, "HSE06": 0.01}, "lowest_site_at_the_interface": {"relaxed_in": "r2SCAN", "place": "the first atomic layer of Ge", "sort": "in place of Ge", "height_over_the_boundary_A": -1.0, "neighbours": "3 Ge at 2.59 to 2.60 Å and 1 As at 2.61 Å", "replaces_atom": 82}, "band_offsets_eV": {"r2SCAN": {"clean": {"valence": -0.52, "conduction": 0.06}, "doped": {"valence": -0.51, "conduction": 0.07}}, "HSE06": {"clean": {"valence": -0.56, "conduction": 0.02}, "doped": {"valence": -0.55, "conduction": 0.03}}}, "at_a_lower_density_in_r2SCAN": {"dopant_density_in_1e14_per_cm2": 0.73, "segregation_energy_eV": {"from the interior of Ge": -0.1}, "band_offset_shift_eV": 0.0, "neighbours_at_the_interface": "3 Ge at 2.59 to 2.60 Å and 1 As at 2.61 Å"}, "sites": [{"relaxed_in": "r2SCAN", "place": "the interior of Ge", "sort": "in place of Ge", "height_over_the_boundary_A": -15.0, "neighbours": "4 Ge at 2.59 to 2.60 Å", "replaces_atom": 37, "counts_as_the_interface": false, "energy_eV": {"r2SCAN": 0.1, "HSE06": 0.09}}, {"relaxed_in": "r2SCAN", "place": "the fourth atomic layer of Ge", "sort": "in place of Ge", "height_over_the_boundary_A": -7.0, "neighbours": "4 Ge at 2.59 to 2.60 Å", "replaces_atom": 61, "counts_as_the_interface": false, "energy_eV": {"r2SCAN": 0.09}}, {"relaxed_in": "r2SCAN", "place": "the second atomic layer of Ge", "sort": "in place of Ge", "height_over_the_boundary_A": -3.0, "neighbours": "4 Ge at 2.59 Å", "replaces_atom": 73, "counts_as_the_interface": true, "energy_eV": {"r2SCAN": 0.11}, "band_offset_shift_eV": {"r2SCAN": 0.0}}, {"relaxed_in": "r2SCAN", "place": "the second atomic layer of Ge", "sort": "in place of Ge", "height_over_the_boundary_A": -3.0, "neighbours": "4 Ge at 2.59 to 2.60 Å", "replaces_atom": 76, "counts_as_the_interface": true, "energy_eV": {"r2SCAN": 0.09, "HSE06": 0.08}, "band_offset_shift_eV": {"r2SCAN": -0.01, "HSE06": -0.01}}, {"relaxed_in": "r2SCAN", "place": "the first atomic layer of Ge", "sort": "in place of Ge", "height_over_the_boundary_A": -1.0, "neighbours": "3 Ge at 2.59 to 2.60 Å and 1 As at 2.61 Å", "replaces_atom": 82, "counts_as_the_interface": true, "energy_eV": {"r2SCAN": 0.0, "HSE06": 0.0}, "band_offset_shift_eV": {"r2SCAN": 0.01, "HSE06": 0.01}}, {"relaxed_in": "r2SCAN", "place": "the first atomic layer of Ge", "sort": "in place of Ge", "height_over_the_boundary_A": -1.0, "neighbours": "1 Ga at 2.58 Å and 3 Ge at 2.59 Å", "replaces_atom": 79, "counts_as_the_interface": true, "energy_eV": {"r2SCAN": 0.17}, "band_offset_shift_eV": {"r2SCAN": -0.01}}], "change_in_an_electrons_potential_energy": {"about": "In r²SCAN, with the dopant on that lowest site: the median over the other atoms in slices of 4 Å, against the deep atoms of Ge.", "height_over_the_boundary_A": [-26, -22, -18, -14, -10, -6, -2, 2, 6, 10, 14, 18, 22, 26], "eV": [0.0, 0.0, 0.0, 0.0, 0.0, 0.0, 0.01, 0.0, 0.0, 0.0, 0.0, 0.0, 0.0, 0.0]}, "structures": {"about": "Cartesian positions in Å, both relaxed in r²SCAN. The doped one has the lowest site at the interface, and began from PET-MAD's relaxed structure. Atoms count from 1.", "cell": [[6.9517, 0.0, 0.0], [0.0, 9.8311, 0.0], [0.0, 0.0, 56.123]], "boundary_z": 27.78, "clean": ["Ge 0.019 -0.013 0.738", "Ge 2.336 3.264 0.738", "Ge 4.653 6.541 0.738", "Ge 4.656 8.997 0.683", "Ge 0.021 2.443 0.683", "Ge 2.338 5.720 0.683", "Ge 1.227 8.964 2.706", "Ge 3.544 2.410 2.706", "Ge 5.861 5.687 2.706", "Ge 3.544 -0.049 2.719", "Ge 5.862 3.228 2.719", "Ge 1.227 6.505 2.719", "Ge 4.695 8.970 4.725", "Ge 0.060 2.416 4.725", "Ge 2.377 5.693 4.725", "Ge 0.061 -0.043 4.710", "Ge 2.378 3.234 4.710", "Ge 4.695 6.511 4.710", "Ge 3.538 -0.044 6.728", "Ge 5.855 3.233 6.728", "Ge 1.221 6.511 6.728", "Ge 1.220 8.970 6.718", "Ge 3.537 2.415 6.718", "Ge 5.854 5.692 6.718", "Ge 0.062 -0.043 8.726", "Ge 2.379 3.234 8.726", "Ge 4.696 6.511 8.726", "Ge 4.695 8.970 8.732", "Ge 0.061 2.416 8.732", "Ge 2.378 5.693 8.733", "Ge 1.219 8.970 10.732", "Ge 3.537 2.416 10.732", "Ge 5.854 5.693 10.732", "Ge 3.538 -0.043 10.737", "Ge 5.855 3.234 10.737", "Ge 1.220 6.511 10.737", "Ge 4.695 8.970 12.743", "Ge 0.060 2.416 12.743", "Ge 2.378 5.693 12.743", "Ge 0.061 -0.044 12.738", "Ge 2.379 3.234 12.738", "Ge 4.696 6.511 12.738", "Ge 3.537 -0.043 14.748", "Ge 5.854 3.234 14.748", "Ge 1.220 6.511 14.748", "Ge 1.219 8.970 14.744", "Ge 3.536 2.416 14.744", "Ge 5.853 5.693 14.744", "Ge 0.061 -0.043 16.750", "Ge 2.378 3.234 16.750", "Ge 4.696 6.511 16.750", "Ge 4.695 8.970 16.755", "Ge 0.060 2.416 16.755", "Ge 2.377 5.693 16.755", "Ge 1.218 8.970 18.755", "Ge 3.536 2.416 18.755", "Ge 5.853 5.693 18.755", "Ge 3.537 -0.043 18.761", "Ge 5.854 3.234 18.761", "Ge 1.219 6.511 18.761", "Ge 4.695 8.970 20.769", "Ge 0.060 2.416 20.769", "Ge 2.377 5.693 20.769", "Ge 0.061 -0.043 20.759", "Ge 2.378 3.234 20.759", "Ge 4.696 6.511 20.759", "Ge 3.536 -0.043 22.777", "Ge 5.853 3.234 22.777", "Ge 1.218 6.511 22.777", "Ge 1.218 8.970 22.762", "Ge 3.535 2.416 22.762", "Ge 5.852 5.694 22.762", "Ge 0.068 -0.048 24.769", "Ge 2.385 3.229 24.769", "Ge 4.702 6.506 24.769", "Ge 4.702 8.964 24.782", "Ge 0.067 2.410 24.782", "Ge 2.384 5.687 24.782", "Ge 1.179 8.997 26.805", "Ge 3.496 2.443 26.805", "Ge 5.813 5.721 26.805", "Ge 3.494 -0.013 26.750", "Ge 5.811 3.264 26.750", "Ge 1.176 6.541 26.750", "As 4.599 9.035 28.805", "As -0.036 2.481 28.805", "As 2.282 5.759 28.805", "Ga -0.019 0.012 28.759", "Ga 2.298 3.289 28.759", "Ga 4.615 6.566 28.759", "Ga 3.405 0.049 30.794", "Ga 5.722 3.326 30.794", "Ga 1.087 6.603 30.794", "As 1.091 9.059 30.805", "As 3.408 2.505 30.805", "As 5.725 5.782 30.805", "Ga -0.062 0.042 32.807", "Ga 2.255 3.319 32.807", "Ga 4.572 6.596 32.807", "As 4.573 9.054 32.792", "As -0.061 2.500 32.792", "As 2.256 5.777 32.792", "As 1.098 9.054 34.805", "As 3.415 2.500 34.805", "As 5.732 5.777 34.805", "Ga 3.414 0.042 34.797", "Ga 5.731 3.319 34.797", "Ga 1.097 6.596 34.797", "As 4.574 9.053 36.799", "As -0.061 2.499 36.799", "As 2.257 5.776 36.800", "Ga -0.061 0.042 36.806", "Ga 2.256 3.319 36.806", "Ga 4.573 6.596 36.806", "Ga 3.414 0.042 38.802", "Ga 5.732 3.319 38.802", "Ga 1.097 6.596 38.802", "As 1.098 9.053 38.806", "As 3.416 2.499 38.806", "As 5.733 5.776 38.806", "Ga -0.061 0.042 40.807", "Ga 2.256 3.319 40.807", "Ga 4.573 6.596 40.807", "As 4.574 9.053 40.804", "As -0.060 2.499 40.804", "As 2.257 5.776 40.804", "As 1.098 9.053 42.808", "As 3.416 2.499 42.808", "As 5.733 5.776 42.808", "Ga 3.415 0.042 42.805", "Ga 5.732 3.319 42.805", "Ga 1.097 6.596 42.805", "As 4.574 9.053 44.806", "As -0.060 2.499 44.806", "As 2.257 5.776 44.806", "Ga -0.061 0.042 44.810", "Ga 2.256 3.319 44.810", "Ga 4.573 6.596 44.810", "Ga 3.414 0.042 46.806", "Ga 5.732 3.319 46.806", "Ga 1.097 6.596 46.806", "As 1.098 9.054 46.812", "As 3.415 2.500 46.812", "As 5.733 5.777 46.812", "Ga -0.062 0.042 48.815", "Ga 2.255 3.319 48.815", "Ga 4.573 6.596 48.815", "As 4.574 9.054 48.806", "As -0.061 2.500 48.806", "As 2.257 5.777 48.806", "As 1.098 9.054 50.819", "As 3.415 2.500 50.820", "As 5.732 5.777 50.820", "Ga 3.414 0.043 50.805", "Ga 5.731 3.320 50.805", "Ga 1.097 6.597 50.805", "As 4.567 9.059 52.807", "As -0.068 2.505 52.807", "As 2.250 5.782 52.807", "Ga -0.071 0.049 52.818", "Ga 2.246 3.326 52.818", "Ga 4.564 6.603 52.818", "Ga 3.457 0.012 54.852", "Ga 5.774 3.289 54.852", "Ga 1.140 6.566 54.852", "As 1.124 9.036 54.806", "As 3.441 2.481 54.806", "As 5.758 5.758 54.806"], "doped": ["Ge 0.030 -0.008 0.715", "Ge 2.348 3.269 0.715", "Ge 4.665 6.546 0.715", "Ge 4.668 9.002 0.659", "Ge 0.034 2.448 0.659", "Ge 2.351 5.725 0.659", "Ge 1.240 8.969 2.680", "Ge 3.557 2.415 2.681", "Ge 5.874 5.692 2.681", "Ge 3.556 -0.044 2.692", "Ge 5.874 3.233 2.693", "Ge 1.239 6.511 2.693", "Ge 4.708 8.974 4.696", "Ge 0.073 2.420 4.697", "Ge 2.390 5.697 4.697", "Ge 0.073 -0.038 4.682", "Ge 2.391 3.239 4.683", "Ge 4.708 6.516 4.682", "Ge 3.551 -0.039 6.697", "Ge 5.868 3.238 6.698", "Ge 1.233 6.515 6.698", "Ge 1.233 8.973 6.687", "Ge 3.550 2.419 6.688", "Ge 5.868 5.696 6.688", "Ge 0.075 -0.040 8.692", "Ge 2.392 3.238 8.694", "Ge 4.709 6.514 8.693", "Ge 4.709 8.973 8.697", "Ge 0.075 2.419 8.700", "Ge 2.392 5.696 8.700", "Ge 1.234 8.973 10.696", "Ge 3.551 2.419 10.698", "Ge 5.868 5.696 10.698", "Ge 3.551 -0.040 10.699", "Ge 5.869 3.237 10.703", "Ge 1.234 6.514 10.703", "Ge 4.711 8.972 12.699", "Ge 0.076 2.418 12.706", "Ge 2.393 5.695 12.706", "Ge 0.076 -0.041 12.700", "Ge 2.393 3.237 12.702", "Ge 4.710 6.513 12.702", "Ge 3.552 -0.041 14.700", "Ge 5.870 3.236 14.710", "Ge 1.235 6.513 14.710", "Ge 1.235 8.972 14.702", "Ge 3.552 2.418 14.706", "Ge 5.869 5.694 14.705", "Ge 0.077 -0.041 16.705", "Ge 2.394 3.236 16.711", "Ge 4.711 6.513 16.709", "Ge 4.712 8.972 16.700", "Ge 0.076 2.417 16.715", "Ge 2.393 5.694 16.714", "Ge 1.238 8.970 18.706", "Ge 3.552 2.418 18.715", "Ge 5.868 5.694 18.713", "Ge 3.554 -0.041 18.698", "Ge 5.870 3.236 18.721", "Ge 1.235 6.512 18.719", "Ge 4.715 8.973 20.695", "Ge 0.078 2.413 20.724", "Ge 2.392 5.696 20.728", "Ge 0.079 -0.041 20.706", "Ge 2.395 3.236 20.721", "Ge 4.710 6.512 20.716", "Ge 3.553 -0.040 22.688", "Ge 5.872 3.226 22.734", "Ge 1.227 6.525 22.730", "Ge 1.242 8.980 22.706", "Ge 3.549 2.421 22.729", "Ge 5.870 5.679 22.714", "Ge 0.080 -0.044 24.705", "Ge 2.387 3.264 24.727", "Ge 4.724 6.485 24.719", "Ge 4.752 8.930 24.635", "Ge 0.073 2.419 24.754", "Ge 2.386 5.716 24.738", "Ge 1.054 8.969 26.788", "Ge 3.497 2.582 26.790", "Ge 5.819 5.733 26.787", "Sn 3.496 -0.007 26.732", "Ge 5.828 3.292 26.730", "Ge 1.170 6.535 26.728", "As 4.639 9.004 28.928", "As -0.031 2.492 28.792", "As 2.278 5.798 28.806", "Ga -0.022 0.018 28.786", "Ga 2.294 3.337 28.764", "Ga 4.634 6.553 28.771", "Ga 3.411 0.059 30.851", "Ga 5.734 3.322 30.795", "Ga 1.090 6.623 30.801", "As 1.105 9.076 30.823", "As 3.414 2.515 30.798", "As 5.738 5.772 30.815", "Ga -0.053 0.052 32.821", "Ga 2.265 3.328 32.804", "Ga 4.580 6.602 32.811", "As 4.586 9.061 32.831", "As -0.051 2.505 32.796", "As 2.264 5.786 32.793", "As 1.109 9.060 34.816", "As 3.424 2.508 34.806", "As 5.742 5.784 34.809", "Ga 3.423 0.051 34.823", "Ga 5.740 3.327 34.799", "Ga 1.106 6.604 34.799", "As 4.585 9.061 36.816", "As -0.051 2.507 36.800", "As 2.266 5.784 36.801", "Ga -0.052 0.050 36.812", "Ga 2.265 3.328 36.805", "Ga 4.582 6.604 36.808", "Ga 3.424 0.050 38.811", "Ga 5.741 3.326 38.801", "Ga 1.107 6.604 38.801", "As 1.109 9.061 38.809", "As 3.425 2.507 38.805", "As 5.743 5.783 38.806", "Ga -0.052 0.050 40.807", "Ga 2.265 3.327 40.804", "Ga 4.583 6.603 40.805", "As 4.585 9.060 40.807", "As -0.050 2.507 40.801", "As 2.267 5.784 40.801", "As 1.109 9.060 42.805", "As 3.426 2.506 42.803", "As 5.743 5.783 42.803", "Ga 3.424 0.050 42.804", "Ga 5.742 3.326 42.800", "Ga 1.107 6.604 42.800", "As 4.585 9.060 44.801", "As -0.049 2.506 44.798", "As 2.268 5.783 44.798", "Ga -0.051 0.049 44.804", "Ga 2.266 3.326 44.802", "Ga 4.583 6.603 44.803", "Ga 3.425 0.049 46.798", "Ga 5.742 3.326 46.796", "Ga 1.108 6.603 46.796", "As 1.109 9.060 46.803", "As 3.426 2.506 46.802", "As 5.744 5.783 46.802", "Ga -0.051 0.049 48.803", "Ga 2.266 3.326 48.802", "Ga 4.583 6.603 48.803", "As 4.585 9.060 48.794", "As -0.049 2.506 48.793", "As 2.268 5.783 48.793", "As 1.110 9.060 50.805", "As 3.427 2.506 50.804", "As 5.744 5.783 50.804", "Ga 3.425 0.049 50.790", "Ga 5.742 3.326 50.790", "Ga 1.108 6.603 50.790", "As 4.579 9.064 52.789", "As -0.055 2.510 52.789", "As 2.262 5.787 52.789", "Ga -0.060 0.055 52.800", "Ga 2.258 3.332 52.800", "Ga 4.575 6.609 52.800", "Ga 3.468 0.018 54.832", "Ga 5.786 3.295 54.832", "Ga 1.151 6.572 54.832", "As 1.136 9.041 54.785", "As 3.453 2.487 54.785", "As 5.771 5.764 54.785"]}, "run_times": ["r²SCAN relaxation in our DFT code, 7 runs (168 atoms): 218 to 857 s each on 16 vCPUs (AMD EPYC, Intel Xeon).", "search of the dopant's sites with the learned potential PET-MAD (168 atoms): 312 s on 16 vCPUs (AMD EPYC).", "r²SCAN single point in our DFT code, 7 runs (168 atoms): 254 to 369 s each on 32 vCPUs (AMD EPYC).", "HSE06 single point in our DFT code, 4 runs (168 atoms): 229 to 313 s each on 60 vCPUs (Intel Xeon).", "r²SCAN single point in our DFT code, 8 runs (168 atoms): 106 to 209 s each on 16 vCPUs (AMD EPYC, Intel Xeon).", "HSE06 single point in our DFT code, 4 runs (168 atoms): 191 to 241 s each on 32 vCPUs (AMD EPYC).", "r²SCAN relaxation in our DFT code, 3 runs (336 atoms): 391 to 882 s each on 32 vCPUs (AMD EPYC).", "r²SCAN single point in our DFT code, 3 runs (336 atoms): 294 to 540 s each on 60 vCPUs (Intel Xeon).", "r²SCAN band edges of a bulk crystal in our DFT code, 4 runs (2 atoms): 4 to 11 s each on 16 vCPUs (AMD EPYC).", "HSE06 band edges of a bulk crystal in our DFT code, 2 runs (2 atoms): 6 to 10 s each on 16 vCPUs (AMD EPYC)."]}